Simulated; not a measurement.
{"formula": "Bi2Mo3O12", "space_group": "P2_1/c", "property": "relaxed structure and ground state", "method": {"name": "revPBE+D3", "program": "dft", "in_general": "The crystal is relaxed with density functional theory in a plane-wave PAW code, using revPBE+D3, with spin. That is revPBE, a GGA functional, with the D3(BJ) correction for dispersion forces. DFT starts from a learned potential's guess (PET-MAD or PET-OMat) where that lies near the starting structure, and from the starting structure too where the guess goes far. A few collinear magnetic orders are tried wherever a moment survives, and the relaxation keeps the starting symmetry unless such an order lowers it. All this is at 0 K, for perfectly ordered crystals, without zero-point energy, spin–orbit coupling or a Hubbard U.", "caveats": ["Spin–orbit coupling, which is left out, may narrow this gap. In our tests on 266 insulators with bismuth, pooled over methods from PBE and r²SCAN to hybrids and G₀W₀, it took 0.45 eV off the gap in the median, and up to 1.7."]}, "caution": "Some of these results are doubtful; see the notes after them.", "values": {"volume_Å3_per_atom": 14.49, "density_g_per_cm3": 6.05, "formation_energy_eV_per_atom": -1.727, "band_gap_eV": 2.68, "least_direct_gap_eV": 2.75, "magnetic_order": "none"}, "structure": {"cell": {"a": 7.527, "b": 11.766, "c": 11.808, "beta": 109.62}, "sites": [["Bi", "4e", 0.0974, 0.1339, 0.4279], ["Bi", "4e", 0.2586, 0.6244, 0.7416], ["Mo", "4e", 0.0702, 0.6315, 0.4118], ["Mo", "4e", 0.2443, 0.1102, 0.7652], ["Mo", "4e", 0.4139, 0.6302, 0.085], ["O", "4e", 0.0701, 0.1948, 0.8063], ["O", "4e", 0.0523, 0.053, 0.2261], ["O", "4e", 0.1073, 0.219, 0.0672], ["O", "4e", 0.1738, 0.556, 0.5512], ["O", "4e", 0.1246, 0.0436, 0.6203], ["O", "4e", 0.2276, 0.7064, 0.1247], ["O", "4e", 0.2383, 0.7243, 0.3895], ["O", "4e", 0.2936, 0.543, 0.9592], ["O", "4e", 0.3272, 0.008, 0.8731], ["O", "4e", 0.4061, 0.1986, 0.4566], ["O", "4e", 0.4739, 0.0401, 0.295], ["O", "4e", 0.442, 0.1898, 0.7561]], "relaxed_in": "revPBE+D3", "starting_structure": "a calculated one from the Materials Project", "before_relaxation": {"space_group": "P2_1/c", "cell": {"a": 7.695, "b": 11.408, "c": 11.848, "beta": 114.31}, "sites": [["Bi", "4e", 0.093, 0.1293, 0.4224], ["Bi", "4e", 0.2611, 0.6328, 0.7582], ["Mo", "4e", 0.0477, 0.6154, 0.4189], ["Mo", "4e", 0.2594, 0.1318, 0.7952], ["Mo", "4e", 0.4239, 0.6484, 0.1069], ["O", "4e", 0.0471, 0.2075, 0.8012], ["O", "4e", 0.059, 0.0517, 0.2384], ["O", "4e", 0.1244, 0.2119, 0.0769], ["O", "4e", 0.1421, 0.5485, 0.5752], ["O", "4e", 0.1526, 0.0575, 0.6535], ["O", "4e", 0.22, 0.6961, 0.1464], ["O", "4e", 0.2328, 0.7074, 0.4279], ["O", "4e", 0.297, 0.5578, 0.9777], ["O", "4e", 0.3105, 0.0272, 0.9056], ["O", "4e", 0.3785, 0.2068, 0.4307], ["O", "4e", 0.4579, 0.0479, 0.2802], ["O", "4e", 0.4831, 0.1889, 0.7897]]}}, "notes_on_the_results": {"notes": ["Relaxed Bi₂Mo₃O₁₂: space group P2_1/c, 68 atoms in the primitive cell, 14.49 Å³ per atom, 6.05 g/cm³", "Neighbours: Bi1 and Bi2 have 8 O at 2.27 to 2.67 Å. Mo1, Mo2 and Mo3 have 4 O at 1.71 to 1.85 Å [MoO₄ tetrahedron, angles 104 to 124°]. O1, O2, O5, O6 and O8 have 1 Mo at 1.78 to 1.85 Å and 2 Bi at 2.39 to 2.67 Å. O3, O4, O7, O10, O11 and O12 have 1 Mo at 1.74 to 1.80 Å and 1 Bi at 2.27 to 2.53 Å (Mo–O–Bi 128 to 141°). O9 has 1 Mo at 1.71 Å. The shortest Bi–Mo distance is 3.67 Å, Mo–Mo 3.78 Å and Bi–Bi 3.96 Å.", "DFT ends in this structure both from the starting structure and from a learned potential's guess.", "Formation energy: −1.727 eV per atom, from rhombohedral Bi (space group R-3m), bcc Mo (space group Im-3m) and O₂ molecules.", "D3's coefficients for Mo aren't steady in this crystal. As its lengths go from 85% to 102%, their change moves D3's energy by 93 meV per atom, by the program s-dftd3. In our tests of HSE06+D3, crystals in which it moved by over 8 meV per atom typically came out 2% larger in volume than in r²SCAN+rVV10, and others 3% smaller. So this cell and its energy may be false.", "Magnetism: no moments survive from a start with parallel spins.", "Band gap (revPBE+D3): 2.68 eV, indirect, from a point near k = (0.19, 0, −0.26) to a point near k = (0.4, 0, 0.01). At their nearest, the two edges' k-points lie 0.28 Å⁻¹ apart. The least direct gap is 2.75 eV, at a point near k = (0.3, 0, −0.22). Spin–orbit coupling, which is left out, may narrow this gap. In our tests on 266 insulators with bismuth, pooled over methods from PBE and r²SCAN to hybrids and G₀W₀, it took 0.45 eV off the gap in the median, and up to 1.7. Here k is in the reciprocal axes of the conventional cell."], "on_the_method": {"caveats": ["D3's coefficients for Mo aren't steady in this crystal. As its lengths go from 85% to 102%, their change moves D3's energy by 93 meV per atom, by the program s-dftd3. In our tests of HSE06+D3, crystals in which it moved by over 8 meV per atom typically came out 2% larger in volume than in r²SCAN+rVV10, and others 3% smaller. So this cell and its energy may be false.", "D3's coefficients change steeply with this crystal's size, which may have given it a false cell, energy, modulus or magnetic order."]}}, "run_times": {"this_calculation": ["The learned potential PET-MAD, first guess at the structure, which DFT may not use (68 atoms): 33 s on 4 vCPUs (AMD EPYC).", "revPBE+D3 single point, 3 runs (68 atoms): from 19 s (12 k-points, spin-polarised) to 29 s (48 k-points) on 16 vCPUs (AMD EPYC), summing to 67 s.", "revPBE+D3 relaxation, 2 runs (68 atoms): 28 s (12 k-points, 7 steps) and 75 s (8 k-points, 11 steps) on 16 vCPUs.", "revPBE+D3 single point with band energies, 3 runs (68 atoms, 12 k-points): from 22 s (bands at 20 k-points) to 68 s (bands at 26 k-points) on 16 vCPUs, summing to 2.4 min.", "s-dftd3, D3 dispersion energies at several volumes (68 atoms): 1 s on 4 vCPUs (AMD EPYC).", "Together these used 86 vCPU-minutes."]}}